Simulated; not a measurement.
{"formula": "K3DyV2O8", "space_group": "P-3m1", "property": "quasiparticle band gap", "method": {"name": "G₀W₀ from r²SCAN with our DFT code's correction for the incomplete basis, without phonons or spin–orbit coupling", "program": "Our DFT code, with the basis correction from", "known_error": "In our tests on 28 compounds of Ti, V or Cr, G₀W₀ from r²SCAN with the basis correction and the self-energy's diagonal alone missed 9 measured band gaps by 0.3 eV on average (by 6% in the median) and by 0.9 at worst, and was too wide in 7 and too narrow in 2. It lay from 0.27 eV below to 2.61 eV above the 19 measured optical gaps, which excitons can lower, and differed from them by 32% in the median. Spin–orbit coupling was included in 24 of those tests."}, "notes": ["Excitons absorb light below this gap: by some tens of meV in a covalent semiconductor, by up to several tenths of an eV in an oxide, and by 1 to 4 eV where molecular ions or separate groups, such as NO₂⁻ or VO₄³⁻, hold them.", "The remaining notes are on the crystal's structure and ground state.", "Dy is calculated as trivalent, with its 4f electrons held in the core, so their moment and levels are left out. Its PAW file is pslibrary's, regenerated with an added f projector that was set by agreement with VASP."], "values": {"band_gap_eV": 5.78, "gap_type": "indirect", "valence_top_at": "M", "conduction_bottom_at": "Γ", "least_direct_gap_eV": 5.89, "least_direct_gap_at": "Γ", "numerical_error_eV": 0.25, "quasiparticle_weight_at_valence_top": 0.75, "quasiparticle_weight_at_conduction_bottom": 0.77, "gap_between_the_same_states_in_r²SCAN_eV": 3.8, "gap_between_the_same_states_with_bare_exchange_eV": 15.6}, "structure": {"cell": {"a": 5.918, "c": 7.52}, "sites": [["K", "1a", 0, 0, 0], ["K", "2d", "1/3", "2/3", 0.3182], ["Dy", "1b", 0, 0, 0.5], ["V", "2d", "1/3", "2/3", 0.7609], ["O", "2d", "1/3", "2/3", 0.9796], ["O", "6i", 0.1751, 0.8249, 0.679]], "relaxed_in": "r²SCAN", "starting_structure": "a calculated one from the Open Quantum Materials Database"}, "ground_state": {"method": "r²SCAN", "program": "our DFT code", "energy_above_hull_meV_per_atom": 6, "band_gap_eV": 3.8, "magnetic_order_without_4f_moments": "none"}, "notes_on_the_results": {"notes": ["On 36 k-points, with the screening and the empty bands cut off at 100 eV, G₀W₀'s gap is an unconverged 6.05 eV between the final edge states. Extrapolating the mesh, from 18 and 36 points, changes that by 0.00 eV. Our DFT code's own correction for the incomplete basis, taken from two further runs on that finer mesh, one without it and one with it and with the program's own choice of bands and screening cutoff, changes it by −0.27 eV. The numerical error is about ±0.25 eV, mostly from the basis. The basis's share of that error isn't measured for this crystal, but is taken as 40% of the correction, and at least 0.25 eV.", "The compact d levels of V converge very slowly with the basis in GW, so where they form a band edge, the gap rests on our DFT code's correction for that basis, and may be off by a few tenths of an eV. Its accuracy isn't established for V, where the error may be larger.", "The 4f electrons of Dy are held in the core, so this is the gap between the other bands, and any 4f level inside it is missed.", "As is usual, this G₀W₀ takes only the self-energy's diagonal, and linearises the quasiparticle equation. The weights Z are from the runs without the basis correction.", "Our DFT code gives the quasiparticle levels and their correction for the basis, and our own scripts extrapolate them in k-points and interpolate them onto a denser mesh of k-points.", "The remaining notes are on the crystal's structure and ground state.", "The crystal lies 6 meV per atom above another structure of this formula, one built by analogy with a form of K₃NdV₂O₈, in space group P2_1/m."]}, "run_times": {"this_property": ["Our DFT code, G₀W₀@r²SCAN quasiparticle energies with their ground state (14 atoms, 18 k-points, 574 bands, 100 eV screening cutoff): 19 s on 4 vCPUs (AMD EPYC).", "Our DFT code, G₀W₀@r²SCAN quasiparticle energies with their ground state (14 atoms, 36 k-points, 574 bands, 100 eV screening cutoff): 36 s on 16 vCPUs (Intel Xeon).", "Our DFT code, r²SCAN single point with band energies (14 atoms, 48 k-points, bands at 8 k-points): 5 s on 4 vCPUs (AMD EPYC).", "Our DFT code, G₀W₀@r²SCAN quasiparticle energies without the basis correction, with their ground state (14 atoms, 36 k-points, 574 bands, 100 eV screening cutoff): 2.4 min on 4 vCPUs (Intel Xeon).", "Our DFT code, G₀W₀@r²SCAN quasiparticle energies with the basis correction, with their ground state (14 atoms, 36 k-points, 378 bands, 100 eV screening cutoff): 1.9 min on 4 vCPUs (Intel Xeon).", "Together these used 28 vCPU-minutes."]}}